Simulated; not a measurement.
{"formula": "KCoUTe3", "space_group": "Cmcm", "property": "magnetic ground state among collinear orders", "method": {"name": "r²SCAN+rVV10", "program": "dft", "known_error": "On compounds of Ce, Yb and the actinides in our tests, it told rightly whether a magnet has a net moment or is an antiferromagnet in 29 of 41, and gave moments to 30 of 43 that have no magnetic order. Its competing phases and elements may have used any of our builds. Put on one zero, their energies agreed within 0.13 meV per atom in nine of ten, but about one magnetic run in fifty ended in another state."}, "notes": ["The moments are spins alone, and a site's is that within a sphere whose radius is about 0.4 of its atom's shortest bond.", "A label such as Te1 counts that element's sites, in the structure's order.", "The values with spin–orbit coupling rest on a further run, with no atom moved and the spins started along c. All the others leave it out. A small change in an actinide's spin doesn't show that the coupling matters little.", "A partly filled 5f shell has several states in r²SCAN, and a calculation can end in one that is up to 0.1 eV per atom above the lowest, with another gap and another ranking of the magnetic orders. In our tests, r²SCAN's volumes for metals with moments on uranium ran from 4% too small to 7% too large.", "The moments on uranium are the spins alone, without the orbital moment, which opposes the spin and is usually as large or larger. The real moments on uranium, and their order, may be quite different, and in many such metals they vanish.", "The fillings of the 5f orbitals in these states weren't compared, so some of the difference between them may not be a coupling of the spins.", "Plain r²SCAN's moments in the antiferromagnetic metals that we tested were about right where the measured ones are large, but 1 to 2 μB too high where those are about 2 μB or less. Plain r²SCAN also gives moments, small or large, to many metals that have no magnetic order.", "DFT can miss strong correlation in the 5f bands of uranium, so the real states at the Fermi level may be quite different.", "r²SCAN puts the magnetic metals Cr, Fe and Co too low in energy beside many of their compounds, so this crystal's energy above the hull may be too high."], "caution": "Some of these results are doubtful; see the notes after them.", "structure": {"cell": {"a": 4.287, "b": 15.514, "c": 11.385}, "sites": [["K", "4c", 0, 0.256, 0.25], ["Co", "4c", 0, 0.537, 0.25], ["U", "4a", 0, 0, 0], ["Te", "4c", 0, 0.9319, 0.25], ["Te", "8f", 0, 0.3657, 0.5639]], "relaxed_in": "r²SCAN+rVV10", "starting_structure": "a calculated one from the Alexandria database"}, "values": {"magnetic_order": "antiferromagnetic", "kind_of_order_is_decided_in_this_method": true, "net_moment_μB_per_formula_unit": 0.0, "site_moments_μB": {"Co": [2.06, -2.06], "U": [2.29, -2.29], "Te1": [0.07, -0.07], "Te2": [0.07, -0.07]}, "with_spin_orbit": {"sizes_of_spin_moments_μB": {"Co": 2.02, "U": 2.13}}, "without_it_on_the_same_k_points": {"sizes_of_spin_moments_μB": {"Co": 2.05, "U": 2.29}}, "list_of_orders": [{"order": "Co opposed to U (spins opposed in all of the Co–U pairs at 3.61 Å, none of the U–U pairs at 5.69 Å, none of the Co–Co pairs at 5.82 Å and all of the Co–U pairs at 7.68 Å)", "energy_meV_per_magnetic_atom": -45}, {"order": "the ground state's order (spins opposed in all of the Co–U pairs at 3.61 Å, none of the U–U pairs at 5.69 Å, none of the Co–Co pairs at 5.82 Å and none of the Co–U pairs at 7.68 Å)", "energy_meV_per_magnetic_atom": -44}, {"order": "spins opposed in half of the Co–U pairs at 3.61 Å, all of the U–U pairs at 5.69 Å, all of the Co–Co pairs at 5.82 Å and half of the Co–U pairs at 7.68 Å", "energy_meV_per_magnetic_atom": -21}, {"order": "parallel spins", "energy_meV_per_magnetic_atom": 0}]}, "ground_state": {"method": "r²SCAN+rVV10", "program": "dft", "energy_above_hull_meV_per_atom": 38}, "notes_on_the_results": {"notes": ["By their coarse meshes of k-points, the list's energies can be several meV off.", "Spins are opposed in all of the Co–U pairs at 3.61 Å and in none of the Co–Co pairs at 4.29 Å. The spins form alternating (012) layers, 2.7 Å apart.", "This is the lowest state found from 17 collinear starts. The list's distances and energies, per Co or U atom, are from rougher runs with fewer k-points, on the structure relaxed from parallel spins. With the two compared states relaxed and with the full k-points, this state lies 46 meV per Co or U atom below parallel spins. The order that is lowest in the list ends 1.1 meV per Co or U atom above this one. The list leaves out further states, from −17.7 up."]}}